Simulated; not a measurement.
{"formula": "Sc4Ni3Si", "space_group": "Pmm2", "property": "optical response and colour of a metal", "method": {"name": "r²SCAN", "program": "dft", "known_error": "In our tests on 21 metals, its reflectance near 633 nm missed the measured one by 4 percentage points in the median, but by 19 to 28 in copper, TiN and AuAl₂, and in an earlier test by 38 in VN."}, "notes": ["The spectrum is that of independent particles, without local fields or spin–orbit coupling. The free electrons' damping isn't calculated, but taken as 0.1 eV. The transitions between bands are smeared by 0.1 eV, and their lifetimes, which would smooth peaks and dips, are left out.", "A reflectance is a flat surface's at normal incidence, and the colour is that of its mirror reflection in daylight. They and ε are means over polarisations. The film is free-standing and has that mean ε, and the sunlight is AM1.5G. The sphere is far smaller than the wavelength, and a value for a range is a mean over photon energy.", "The lowest plasmon is taken as the first energy at which ε₁ rises through zero with an ε₂ under 2, or under 5 if that zero is sharp. The strongest peak of energy loss can lie far higher. Over 8 eV ε₁ often grazes zero, so the plasmon can be many eV wide, and another zero could have counted. Its energy hasn't been tested against measurement."], "values": {"unscreened_plasma_energy_of_free_electrons_eV": 3.35, "least_unscreened_plasma_energy_over_polarisations_eV": 1.61, "polarisation_of_plasmon_and_onset": "along a", "lowest_plasmon_eV": 14.44, "interband_onset_eV": null, "reflectance_percent": {"450 nm": 46, "550 nm": 54, "633 nm": 56, "650 nm": 57}, "permittivity_at_633_nm": {"ε1": -3.4, "ε2": 18}, "interband_ε2": {"0.5 eV": 44, "0.75 eV": 46, "1 eV": 36, "1.25 eV": 33, "1.5 eV": 23, "2 eV": 18, "3 eV": 12, "5 eV": 7.1}, "plasmonic_quality_−ε1/ε2_at_633_nm": 0.19, "colour_CIELAB": {"L*": 78, "a*": 0, "b*": 7, "C*": 7}, "sunlight_absorbed_by_an_opaque_piece_percent": 41, "daylight_through_a_10_nm_film_percent": 28, "width_of_hyperbolic_range_eV": 0.0, "absorption_of_a_small_sphere_in_water_um2_per_um3": {"400 to 700 nm": 18, "700 to 1350 nm": 5.2}, "mean_interband_ε2_from_800_to_2500_nm": 36}, "structure": {"cell": {"a": 3.429, "b": 4.028, "c": 9.783}, "sites": [["Sc", "1a", 0, 0, 0], ["Sc", "1b", 0, 0.5, 0.3003], ["Sc", "1c", 0.5, 0, 0.5098], ["Sc", "1d", 0.5, 0.5, 0.7812], ["Ni", "1a", 0, 0, 0.7217], ["Ni", "1b", 0, 0.5, 0.5733], ["Ni", "1c", 0.5, 0, 0.2151], ["Si", "1d", 0.5, 0.5, 0.0785]], "relaxed_in": "r²SCAN", "starting_structure": "a calculated one from the Alexandria database"}, "ground_state": {"method": "r²SCAN", "program": "dft", "energy_above_hull_meV_per_atom": 53, "magnetic_order": "none"}, "notes_on_the_results": {"notes": ["The free electrons' plasma energy is 3.35 eV (4.4 along a, 3.5 along b and 1.6 along c). The plasmon is given for light polarised along a, where the crystal conducts best. With the transitions between bands, the lowest plasmon lies at 14.44 eV, where that polarisation's ε₁ rises through zero and ε₂, with the free electrons' part, is 0.51.", "For light polarised along a, the ε₂ of the transitions between bands is already over 1 at 0.3 eV, the lowest energy that is looked at, so no onset is given. A clear window, in which it stays under 1 just above the plasmon, is looked for only where the plasmon lies under 5 eV.", "At 633 nm, depending on the polarisation, it reflects 58% along a, 54% along b and 57% along c, a contrast of 4 points.", "The absorption of a small sphere of it in water has no strong, clear peak between 0.5 and 5 eV, but rises to 72 μm² per μm³ by 5 eV. The sphere's plasmon needs ε₁ near −3.5 and a small ε₂.", "From 0.3 eV, the lowest energy that is looked at, to 1.31 eV, ε₁ is negative for one polarisation and positive for another, and that is the widest of several such stretches. But to count as hyperbolic it has to be larger in size than ε₂ in both, and no such range is 0.05 eV wide. Within that stretch it comes nearest at 0.48 eV, where ε is −100 + 71i along a, −27 + 47i along b and 39 + 47i along c."]}, "run_times": {"this_property": ["r²SCAN single point with independent-particle optics (8 atoms, 432 k-points, 76 empty bands, k·p interpolation between the k-points): 46 min on 4 vCPUs (AMD EPYC)."]}}